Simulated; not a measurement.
{"step": "SiH3CH3* → CH3* + SiH3*", "face": "TaSi₂(10-12)", "about": "Part of a network of reactions for the thermal atomic layer deposition of TaSi2 on itself. The slab was cut from the crystal at rev-vdW-DF2's lattice (a = 4.800, c = 6.586 Å), and is 7.6 Å thick, with its lowest 52% of atoms held and Si outermost. In rev-vdW-DF2 it had the lowest surface energy of 24 endings of 6 low-index faces that aren't polar, each in its smallest cell, at chemical potentials midway between those of the film's equilibria with its two neighbouring solids. In rev-vdW-DF2's tests of this slab with Cl, CO and an adatom, a finer k-mesh than the energies' moved an energy of adsorption by up to 0.009 eV (0.6%), a wider cell (where the site was the same) by 0.01 eV (0.7%), and more held layers by 0.06 eV (3.8%), where the percentages are of those energies' mean size.", "method": "Plane-wave PAW DFT in our DFT code. rev-vdW-DF2 made the structures and vibrations, from starts that learned potentials proposed, and r²SCAN+rVV10, optB88-vdW and RPBE are single points on those structures. optB88-vdW is close kin to rev-vdW-DF2, so their agreement shows little, and RPBE has no dispersion, so it binds large fragments too weakly. A star marks what is adsorbed. Each fragment is alone in its cell on a clean face, where a film that grows is crowded and rough. Energies are electronic, with no zero-point energy unless they say so. The slab is Ta27Si60, with its lowest 45 atoms held, in a cell of 1.53 nm² by 25 Å, with a dipole correction. Its k-mesh is 2×2 shifted for structures and 3×3 shifted for energies, which are extrapolated from a Gaussian smearing of 0.2 eV. Each energy had a search for lower electronic states. rev-vdW-DF2's also tested for a magnet, and the other methods have spin only where it found one. Wavenumbers are with the slab held still, so by the reduced mass the stretch of a bond to one of its atoms is too low, by up to about half where that atom is much the lighter. Reactants and products are each at their lowest found, and apart, from runs that aren't among those timed here. For a metal complex that any cycle doses, a whole silane, H2, O2, O3 and N2O, that is only among the forms in which it lands from the gas. Free molecules and solids were relaxed in rev-vdW-DF2 too, in cells and meshes of their own, and each method has one cutoff for them and the slab. Atoms count as bonded within 1.22 times the sum of their covalent radii plus 0.1 Å, and hollows of different stacking aren't told apart.", "search": "The learned potential PET-MAD began 18 scans and 40 guesses with the bonds half made, and refined the lowest, which it also tried at 24 other places. Another learned potential climbed from 32 copies of the lowest tops. DFT tried 3 of the lowest paths, and a lower one may exist. Moves between sites and conformers are taken to be faster than the step. One calculator jumped between all these structures, which is the likely cause of any warning on its trajectory's energy.", "known_errors": ["Against 15 barriers of small molecules on Ru, Rh, Ir and NiAl, derived from measurements (three are those of functionals that match molecular beams, one of them RPBE), the mean absolute error was 0.41 eV (46% of the mean size) in rev-vdW-DF2, 0.50 (55%) in r²SCAN+rVV10, 0.35 (39%) in optB88-vdW and 0.16 (18%) in RPBE. On average rev-vdW-DF2 put the 7 from the gas 0.56 eV (77%) too low, the 5 splittings on the surface 0.29 eV (31%) too low and the 3 recombinations 0.28 eV (22%) too high. In rev-vdW-DF2, 29 differences between them of over 0.2 eV (0.87 on average) were 58% off, and 86% had the right sign. So rev-vdW-DF2 missed our pass mark (0.2 eV and 25%, with differences under 50% off and 85% right in sign). RPBE met it. Trends between faces are barely tested. No measured case had a halogen, a precursor or a large ligand, or was on Mo or a silicide.", "A random 162 steps were searched again on PET-MAD alone, about three times as hard and from another seed. In rev-vdW-DF2 its top was over 0.1 eV lower (about 14% of a typical barrier) in 24, and that much higher in 11. Only 10 of the lower ones were converged saddles that lead to the products, and those were at most 0.5 eV lower.", "As a test of the program alone, VASP made r²SCAN+rVV10 single points on the same structures for 1099 steps of smaller fragments without spin. Its barriers differed from our DFT code's by a mean 0.004 eV (0.6% of their mean size), and by at most 0.03."], "outcome": "On the lowest proposed path DFT couldn't converge this step's saddle, so the barrier is only an estimate, which may be too high or too low. The top is no stationary point: DFT relaxed it with its reacting coordinates held where PET-MAD's path was highest, and with springs on any other bond within the adsorbate that was about to part. ", "in_rev-vdW-DF2": {"apart": {"CH3*": "C to 1 Si and 1 Ta; H to 1 Ta", "SiH3*": "Si to 1 Si and 1 Ta; H to 1 Ta"}, "at_the_top": {"bonds_to_the_slab_Å": {"C1–Si(s)": [2.2], "Si5–Si(s)": [2.51, 2.92], "Si5–Ta(s)": [2.6], "H7–Ta(s)": [1.84]}, "own_bonds_Å": {"C1–H2": 1.1, "C1–H3": 1.11, "C1–H4": 1.1, "C1–Si5": 2.11, "Si5–H6": 1.5, "Si5–H7": 1.78, "Si5–H8": 1.51}, "bader_charge_e": -0.48, "bader_charges_e": {"C1": -0.76, "H2": 0.05, "H3": 0.07, "H4": 0.04, "Si5": 1.86, "H6": -0.63, "H7": -0.46, "H8": -0.64}, "work_function_eV": {"clean": 4.94, "with_it": 4.58}, "d_band_centre_of_the_bonded_atoms_when_clean_eV": 0.62, "largest_move_of_a_slab_atom_Å": 0.13, "structure_Å": "C1 0.00 0.00 2.28; H2 0.81 -0.10 3.02; H3 -0.03 1.09 2.09; H4 -0.99 -0.24 2.70; Si5 0.41 -1.95 1.58; H6 -0.03 -2.58 2.86; H7 -1.25 -2.28 1.03; H8 1.92 -1.89 1.68; Si(s) 0.18 0.05 0.09; Ta(s) -0.71 -2.38 -0.73; Si(s) 0.87 -4.32 -0.05"}}, "notes": ["SiH3CH3* has no energy, as it relaxed to SiHCH3* + 2 H*.", "Another path has a saddle in rev-vdW-DF2, at +0.78 eV from this top.", "Past the top further bonds part, to give CH3* + SiH2* + H*, so the path doesn't end at the equation's products, and any backward rate follows only from detailed balance."], "run_times": ["a search for a fragment's poses with the learned potential PET-MAD (95 atoms): 370 s on 16 vCPUs (AMD EPYC).", "a search for a step's saddles with the learned potential PET-MAD (95 atoms): 1,265 s on 16 vCPUs (AMD EPYC).", "rev-vdW-DF2 search for a saddle and its ends in our DFT code, with the learned potential PET-MAD choosing the steps, 2 runs (95 atoms): 694 to 15,883 s each on 16 vCPUs (AMD EPYC, Intel Xeon).", "rev-vdW-DF2 relaxation of a slab in our DFT code (87 atoms): 36 s on 16 vCPUs (AMD EPYC).", "rev-vdW-DF2 single point on a slab in our DFT code, with a search for lower electronic states, 3 runs (87 to 95 atoms): 24 to 328 s each on 16 vCPUs (AMD EPYC).", "r²SCAN+rVV10 single point on a slab in our DFT code, with a search for lower electronic states, 2 runs (87 to 95 atoms): 135 to 215 s each on 16 vCPUs (AMD EPYC).", "optB88-vdW single point on a slab in our DFT code, with a search for lower electronic states, 2 runs (87 to 95 atoms): 43 to 99 s each on 16 vCPUs (AMD EPYC, Intel Xeon).", "RPBE single point on a slab in our DFT code, with a search for lower electronic states, 2 runs (87 to 95 atoms): 48 to 187 s each on 16 vCPUs (AMD EPYC, Intel Xeon).", "searches for saddles and their ends with a learned potential, and not DFT (95 atoms): 21 s on one shared H100.", "rev-vdW-DF2 force constants of an adsorbate by finite differences in our DFT code, 2 runs (95 atoms): 583 to 730 s each on 16 vCPUs (Intel Xeon)."]}